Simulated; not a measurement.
{"formula": "Bi2Se3", "space_group": "R-3m", "property": "sound speeds, the Debye temperature, and rough estimates of the thermal conductivity", "method": {"name": "Christoffel's equation for sound, starting from the crystal as relaxed in vdW-DF-cx", "program": "VASP 6.6.1", "run_in": "vdW-DF-cx", "by_quantity": ["Debye temperature, longitudinal speed of sound, transverse speed of sound: vdW-DF-cx, from the elastic constants"], "in_general": "The elastic constants, from strained cells in the ground state's own method, give the speeds and the Debye temperature. Cahill's model gives the conductivity of a glass, and Slack's formula a rough one for the crystal, with no scattering calculated and the anharmonicity guessed from Poisson's ratio. In our test on 51 measured crystals, with r²SCAN's elastic constants, Slack's was typically off by a factor of 2.6, either way. The ground state's own program gives the stresses. Our own scripts fit the elastic constants to them, and apply the published formulas."}, "structure": {"cell": {"a": 4.14, "c": 28.578}, "sites": [["Bi", "6c", 0, 0, 0.4006], ["Se", "3a", 0, 0, 0], ["Se", "6c", 0, 0, 0.2107]], "relaxed_in": "vdW-DF-cx", "starting_structure": "a measured one from the Crystallography Open Database"}, "values": {"longitudinal_sound_speed_of_a_polycrystal_in_km/s": 2.99, "shear_sound_speed_of_a_polycrystal_in_km/s": 1.74, "Debye_mean_of_the_sound_speeds_in_km/s": 1.86, "highest_sound_speed_in_any_direction_in_km/s": 3.61, "lowest_sound_speed_in_any_direction_in_km/s": 1.38, "acoustic_impedance_of_a_polycrystal_in_MRayl": 23.0, "Debye_temperature_from_the_elastic_constants_in_K": 182, "least_lattice_thermal_conductivity_at_300_K_by_Cahill's_model_in_W/(m_K)": 0.38, "lattice_thermal_conductivity_at_300_K_by_Slack's_formula_in_W/(m_K)": 4.0}, "notes_on_the_results": {"notes": ["Sound, from the elastic constants by VASP's vdW-DF-cx: in a polycrystal 2.99 km/s lengthwise and 1.74 in shear, from a bulk modulus of 37.8 GPa, a shear modulus of 23.2 GPa and a density of 7.69 g/cm³. Its acoustic impedance is 23.0 MRayl.", "The three waves' speeds in km/s are 3.34, 2.37 and 1.38 along a; 2.35, 1.88 and 1.88 along c. Over all directions they range from 1.38 to 3.61.", "Debye temperature: 182 K, from a mean speed of 1.86 km/s, which is over the single crystal's directions and weights the slowest waves most.", "Cahill's model gives 0.38 W/(m K) at 300 K for the conductivity that its lattice would have as a glass, which is roughly the least that it could have.", "Slack's formula gives 4 W/(m K) at 300 K, for 5 atoms in the primitive cell and a Grüneisen parameter of 1.48, which is only guessed from Poisson's ratio, 0.25. No scattering of phonons was calculated."]}, "run_times": {"this_calculation": ["The learned potential PET-OMat, finite-difference Hessian to precondition DFT's relaxation, 5 runs (5 atoms): 9 to 10 s each on 4 vCPUs (Intel Xeon), summing to 46 s.", "VASP, vdW-DF-cx relaxation in a fixed cell for the elastic constants, 5 runs (5 atoms, 16×16×16 k-mesh): from 5.3 min (2 steps) to 41 min (3 steps) on 16 vCPUs, summing to 2.4 h.", "VASP, vdW-DF-cx single point for the elastic constants (5 atoms, 16×16×16 k-mesh): 3.6 min on 16 vCPUs (AMD EPYC).", "Together these used 39 vCPU-hours."]}}